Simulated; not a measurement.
{"formula": "Sc2GeSe4", "space_group": "Fd-3m", "property": "point defect", "of": {"defect": "interstitial H"}, "method": {"name": "r²SCAN+rVV10 supercell at one k-point, searched from several starting structures in PBEsol, corrected for its size, and set against HSE06's band edges", "program": "VASP 6.6.1, with our DFT code for the band edges and the permittivity, and pydefect 0.10.1 for the correction", "known_error": "Hydrogen's levels were 0.07 eV from measured ones on average in eight semiconductors; formation energies were 0.5 eV off for Schottky and Frenkel pairs, nearly all in halides, and a like calculation of neutral oxygen vacancies was 0.8 eV off."}, "notes": ["Charges from +1 to −1 were calculated, in a supercell of 56 atoms whose images lie 11.3 Å apart. There, at one mean-value k-point, away from Γ, VASP relaxed ten defect structures with PBEsol, and then, with r²SCAN+rVV10, the best at each charge that the defect held. A relaxation stops, often at its first step in the second functional, once it is predicted to gain under 4 meV more in the first or 8 meV in the second, and that gain is counted. One that runs out of steps may have up to 50 meV left. The size correction (after Kumagai and Oba) uses a static permittivity of 21.", "H₂ is taken as no richer than at 1000 K and 1 bar, and all else is at 0 K."], "caution": "Some of these results are doubtful; see the notes after them.", "structure": {"origin_choice": 2, "cell": {"a": 11.253}, "sites": [["Sc", "16c", 0, 0, 0], ["Ge", "8b", 0.375, 0.375, 0.375], ["Se", "32e", 0.2402, 0.2402, 0.2402]], "relaxed_in": "r²SCAN+rVV10", "starting_structure": "a calculated one from the Open Quantum Materials Database"}, "values": {"host_band_gap_eV": 1.25, "stable_charges": [1, -1], "further_charges_may_be_stable": true, "transition_levels": [{"charges": "+1/-1", "above_valence_band_eV": 0.09, "below_conduction_band_eV": 1.16}], "formation_energy_with_fermi_level_at_valence_band_top_eV": {"+1": 1.14, "-1": 1.32}, "formation_energy_with_fermi_level_in_mid_gap_eV": 0.69, "growth_for_these_energies": {"favours_the_defect": "most", "chemical_potentials_from_elements_at_0_K_eV": {"H": -0.71}, "in_equilibrium_with": ["H₂ gas at 1000 K and 1 bar"]}}, "ground_state": {"method": "r²SCAN+rVV10", "program": "our DFT code", "energy_above_hull_meV_per_atom": 88, "magnetic_order": "none"}, "notes_on_the_results": {"notes": ["Aligned by the mean electrostatic potential, HSE06's valence-band top lies 0.05 eV below r²SCAN+rVV10's, and its conduction-band bottom 0.38 eV above r²SCAN+rVV10's, whose gap is 0.82 eV with the supercell's settings. Unless it is said below, a deep level stays put while those edges move, so its depth changes by that edge's shift.", "The level (+1/−1) takes more than one electron at once, but there the charge 0 lies 0.07 eV higher by a hydrogen-like estimate, so near that a negative U isn't shown.", "At a charge of +1, it has 1 Ge at 1.58 Å. At a charge of −1, it has 2 Ge at 1.76 to 1.80 Å.", "The level (+1/−1) lies so near the valence-band top that the charge +1 may not be stable. Only its likeliest places were calculated, so a lower one may have been missed. Only the nearest neighbours are listed, so longer bonds may be left out.", "The remaining notes are on the crystal's structure and ground state.", "Another structure of this formula, one built by analogy in space group Pnma, lies 16 meV per atom below the crystal.", "At its size, the gap in r²SCAN+rVV10 is typically 20 to 40% too narrow, by our tests, and can be under half the real one."]}, "run_times": {"this_property": ["Our DFT code, r²SCAN single point, 2 runs (14 atoms): 8 s (3×3×3 k-mesh) and 10 s (5×5×5 k-mesh) on 4 vCPUs (AMD EPYC).", "Our DFT code, r²SCAN single point with band energies, 3 runs (14 atoms, 4×4×4 k-mesh): from 12 s (bands at 15 k-points) to 16 s (bands at 33 k-points) on 4 vCPUs (AMD EPYC), summing to 42 s.", "Our DFT code, HSE06 single point with band energies (14 atoms, 4×4×4 k-mesh, bands at 2 k-points): 1.9 min on 16 vCPUs (AMD EPYC).", "Our DFT code, r²SCAN single point with band energies (14 atoms, 4×4×4 k-mesh, bands at 4 k-points): 9 s on 4 vCPUs (AMD EPYC).", "Our DFT code, r²SCAN DFPT Γ-point phonons, permittivity and Born charges with their ground state (14 atoms, 4×4×4 k-mesh, 6×6×6 k-mesh for the density and further k-points of its own for the field's response): 73 s on 16 vCPUs (AMD EPYC).", "pydefect, finite-size charge corrections, 10 runs: 2 to 3 s each on 4 vCPUs (Intel Xeon), summing to 21 s.", "Its runs, timed or not, include those on the perfect crystal, and any on an element, but not those behind its hull of competing phases."]}}